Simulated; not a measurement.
{"formula": "LiCa3OsO6", "space_group": "R-3c", "property": "magnetic order and moments", "units": {"net spin moment": "μB per formula unit", "spin moment of Os": "μB"}, "notes": ["An atom's calculated moment is the spin within a sphere whose radius is about 0.4 of its shortest bond. That isn't what is measured: in an ionic crystal it leaves out part of the ion's spin, a tenth in one test. So no difference from a measured moment is worked out.", "The measured volume is a single paper's, mostly at room temperature, and other papers' can differ from it by 1 or 2%.", "A hybrid's magnetic order is among a few collinear orders from r²SCAN's search.", "A ground state's net spin moment is of the spins alone.", "A ground state's spin moment of Os is of the spin within an atomic sphere.", "A ground state's magnetic order is among collinear orders.", "The starting structure is a measured one from the Crystallography Open Database, with 22 atoms in the primitive cell.", "Each ground state has the lowest of a few collinear magnetic orders, which needn't be the real crystal's.", "A method without structure_from relaxed the crystal itself. Its time sums all of its runs on this crystal, with any search of magnetic orders. A method with structure_from starts from that ground state, whose runs its time leaves out, and so does one with relaxed_again_from, which then relaxes the crystal by its own method. Runs on elements and free atoms, which many crystals share, are mostly left out too. Machines differ, so like runs' times can differ severalfold. K-points are counted before symmetry."], "calculated": {"the local density approximation": [{"method": "LDA", "program": "our DFT code", "qualified_as": {"net spin moment": "in its own antiferromagnetic order"}, "values": {"magnetic order": "antiferromagnetic", "net spin moment": 0.0, "spin moment of Os": 1.04}, "volume_above_measured_percent": -6.5, "vCPU_hours": 1.3, "longest_run": "Our DFT code, LDA single point (44 atoms, 64 k-points, spin-polarised, light settings): 71 s on 16 vCPUs (Intel Xeon)"}], "GGAs": [{"method": "AM05", "program": "VASP 6.6.1", "qualified_as": {"net spin moment": "in its own antiferromagnetic order"}, "values": {"magnetic order": "antiferromagnetic", "net spin moment": 0.0, "spin moment of Os": 1.15}, "volume_above_measured_percent": -2.0}, {"method": "BLYP", "program": "our DFT code", "qualified_as": {"net spin moment": "in its own antiferromagnetic order"}, "values": {"magnetic order": "antiferromagnetic", "net spin moment": 0.0, "spin moment of Os": 1.26}, "volume_above_measured_percent": 5.3, "vCPU_hours": 1.1, "longest_run": "Our DFT code, BLYP single point (22 atoms, 128 k-points, spin-polarised): 40 s on 4 vCPUs (Intel Xeon)"}, {"method": "PBE", "program": "our DFT code", "qualified_as": {"net spin moment": "in its own antiferromagnetic order"}, "values": {"magnetic order": "antiferromagnetic", "net spin moment": 0.0, "spin moment of Os": 1.23}, "volume_above_measured_percent": 1.7, "vCPU_hours": 1.0, "longest_run": "Our DFT code, PBE single point (22 atoms, 128 k-points, spin-polarised): 44 s on 4 vCPUs (Intel Xeon)"}, {"method": "PBEsol", "program": "our DFT code", "qualified_as": {"net spin moment": "in its own antiferromagnetic order"}, "values": {"magnetic order": "antiferromagnetic", "net spin moment": 0.0, "spin moment of Os": 1.15}, "volume_above_measured_percent": -2.7, "vCPU_hours": 1.4, "longest_run": "Our DFT code, PBEsol single point (44 atoms, 54 k-points, spin-polarised, light settings): 55 s on 16 vCPUs (Intel Xeon)"}, {"method": "revPBE", "program": "our DFT code", "qualified_as": {"net spin moment": "in its own antiferromagnetic order"}, "values": {"magnetic order": "antiferromagnetic", "net spin moment": 0.0, "spin moment of Os": 1.28}, "volume_above_measured_percent": 4.9, "vCPU_hours": 0.75, "longest_run": "Our DFT code, revPBE single point with band energies (22 atoms, 128 k-points, bands at 100 k-points, spin-polarised): 40 s on 16 vCPUs (Intel Xeon)"}, {"method": "RPBE", "program": "our DFT code", "qualified_as": {"net spin moment": "in its own antiferromagnetic order"}, "values": {"magnetic order": "antiferromagnetic", "net spin moment": 0.0, "spin moment of Os": 1.29}, "volume_above_measured_percent": 5.8, "vCPU_hours": 0.86, "longest_run": "Our DFT code, RPBE single point (44 atoms, 3×3×3 k-mesh, spin-polarised, light settings): 41 s on 4 vCPUs (Intel Xeon)"}], "GGAs with dispersion forces": [{"method": "BEEF-vdW", "program": "VASP 6.6.1", "qualified_as": {"net spin moment": "in its own antiferromagnetic order"}, "values": {"magnetic order": "antiferromagnetic", "net spin moment": 0.0, "spin moment of Os": 1.33}, "volume_above_measured_percent": 3.5}, {"method": "optB86b-vdW", "program": "VASP 6.6.1", "qualified_as": {"net spin moment": "in its own antiferromagnetic order"}, "values": {"magnetic order": "antiferromagnetic", "net spin moment": 0.0, "spin moment of Os": 1.2}, "volume_above_measured_percent": -1.3}, {"method": "optB88-vdW", "program": "VASP 6.6.1", "qualified_as": {"net spin moment": "in its own antiferromagnetic order"}, "values": {"magnetic order": "antiferromagnetic", "net spin moment": 0.0, "spin moment of Os": 1.22}, "volume_above_measured_percent": -0.3}, {"method": "PBE+D3", "program": "our DFT code", "qualified_as": {"net spin moment": "in its own antiferromagnetic order"}, "values": {"magnetic order": "antiferromagnetic", "net spin moment": 0.0, "spin moment of Os": 1.21}, "volume_above_measured_percent": -1.5, "vCPU_hours": 1.0, "longest_run": "Our DFT code, PBE+D3 single point (22 atoms, 160 k-points, spin-polarised): 44 s on 4 vCPUs (Intel Xeon)"}, {"method": "rev-vdW-DF2", "program": "VASP 6.6.1", "qualified_as": {"net spin moment": "in its own antiferromagnetic order"}, "values": {"magnetic order": "antiferromagnetic", "net spin moment": 0.0, "spin moment of Os": 1.2}, "volume_above_measured_percent": -1.0}, {"method": "revPBE+D3", "program": "our DFT code", "qualified_as": {"net spin moment": "in its own antiferromagnetic order"}, "values": {"magnetic order": "antiferromagnetic", "net spin moment": 0.0, "spin moment of Os": 1.22}, "volume_above_measured_percent": -1.6, "vCPU_hours": 1.0, "longest_run": "Our DFT code, revPBE+D3 single point (22 atoms, 160 k-points, spin-polarised): 41 s on 4 vCPUs (Intel Xeon)"}, {"method": "rVV10", "program": "VASP 6.6.1", "qualified_as": {"net spin moment": "in its own antiferromagnetic order"}, "values": {"magnetic order": "antiferromagnetic", "net spin moment": 0.0, "spin moment of Os": 1.26}, "volume_above_measured_percent": 1.9}, {"method": "vdW-DF-cx", "program": "VASP 6.6.1", "qualified_as": {"net spin moment": "in its own antiferromagnetic order"}, "values": {"magnetic order": "antiferromagnetic", "net spin moment": 0.0, "spin moment of Os": 1.18}, "volume_above_measured_percent": -2.0}, {"method": "vdW-DF2", "program": "VASP 6.6.1", "qualified_as": {"net spin moment": "in its own antiferromagnetic order"}, "values": {"magnetic order": "antiferromagnetic", "net spin moment": 0.0, "spin moment of Os": 1.32}, "volume_above_measured_percent": 6.7}, {"method": "vdW-DF3-opt2", "program": "VASP 6.6.1", "qualified_as": {"net spin moment": "in its own antiferromagnetic order"}, "values": {"magnetic order": "antiferromagnetic", "net spin moment": 0.0, "spin moment of Os": 1.19}, "volume_above_measured_percent": -1.6}], "meta-GGAs": [{"method": "LAK", "program": "VASP 6.6.1", "qualified_as": {"net spin moment": "in its own antiferromagnetic order"}, "values": {"magnetic order": "antiferromagnetic", "net spin moment": 0.0, "spin moment of Os": 1.43}, "volume_above_measured_percent": 1.8}, {"method": "MS2", "program": "VASP 6.6.1", "qualified_as": {"net spin moment": "in its own antiferromagnetic order"}, "values": {"magnetic order": "antiferromagnetic", "net spin moment": 0.0, "spin moment of Os": 1.27}, "volume_above_measured_percent": -1.3}, {"method": "r²SCAN", "program": "our DFT code", "qualified_as": {"net spin moment": "in its own antiferromagnetic order"}, "values": {"magnetic order": "antiferromagnetic", "net spin moment": 0.0, "spin moment of Os": 1.31}, "volume_above_measured_percent": -0.7, "vCPU_hours": 0.75, "longest_run": "Our DFT code, r²SCAN single point (44 atoms, 32 k-points, spin-polarised, light settings): 65 s on 4 vCPUs (Intel Xeon 6975P-C)"}, {"method": "r²SCAN", "program": "VASP 6.6.1", "qualified_as": {"net spin moment": "in its own antiferromagnetic order"}, "values": {"magnetic order": "antiferromagnetic", "net spin moment": 0.0, "spin moment of Os": 1.32}, "volume_above_measured_percent": -0.8}, {"method": "r²SCAN+D3", "program": "our DFT code", "qualified_as": {"net spin moment": "in its own antiferromagnetic order"}, "values": {"magnetic order": "antiferromagnetic", "net spin moment": 0.0, "spin moment of Os": 1.3}, "volume_above_measured_percent": -2.1, "vCPU_hours": 1.4, "longest_run": "Our DFT code, r²SCAN+D3 single point (44 atoms, 3×3×3 k-mesh, spin-polarised, light settings): 50 s on 16 vCPUs (Intel Xeon)"}, {"method": "r²SCAN+D4", "program": "our DFT code", "qualified_as": {"net spin moment": "in its own antiferromagnetic order"}, "values": {"magnetic order": "antiferromagnetic", "net spin moment": 0.0, "spin moment of Os": 1.31}, "volume_above_measured_percent": -1.5, "vCPU_hours": 0.83, "longest_run": "Our DFT code, r²SCAN+D4 single point (22 atoms, 54 k-points, spin-polarised): 28 s on 4 vCPUs (Intel Xeon)"}, {"method": "r²SCAN+rVV10", "program": "our DFT code", "qualified_as": {"net spin moment": "in its own antiferromagnetic order"}, "values": {"magnetic order": "antiferromagnetic", "net spin moment": 0.0, "spin moment of Os": 1.3}, "volume_above_measured_percent": -1.9, "vCPU_hours": 0.99, "longest_run": "Our DFT code, r²SCAN+rVV10 single point with band energies (22 atoms, 175 k-points, bands at 47 k-points, spin-polarised): 42 s on 16 vCPUs (Intel Xeon)"}, {"method": "SCAN", "program": "VASP 6.6.1", "qualified_as": {"net spin moment": "in its own antiferromagnetic order"}, "values": {"magnetic order": "antiferromagnetic", "net spin moment": 0.0, "spin moment of Os": 1.3}, "volume_above_measured_percent": -1.5}], "hybrid functionals": [{"method": "B3LYP", "program": "our DFT code", "qualified_as": {"net spin moment": "in its own antiferromagnetic order"}, "values": {"magnetic order": "antiferromagnetic", "net spin moment": 0.0, "spin moment of Os": 1.39}, "volume_above_measured_percent": 2.5, "vCPU_hours": 4.6, "longest_run": "Our DFT code, B3LYP single point (22 atoms, 3×3×3 k-mesh, spin-polarised): 4.9 min on 16 vCPUs (Intel Xeon)"}, {"method": "HSE06", "program": "our DFT code", "qualified_as": {"net spin moment": "in its own antiferromagnetic order"}, "values": {"magnetic order": "antiferromagnetic", "net spin moment": 0.0, "spin moment of Os": 1.39}, "volume_above_measured_percent": -0.6, "vCPU_hours": 4.4, "longest_run": "Our DFT code, HSE06 single point (22 atoms, 3×3×3 k-mesh, spin-polarised): 4.3 min on 16 vCPUs (Intel Xeon)"}, {"method": "HSE06+D3", "program": "our DFT code", "qualified_as": {"net spin moment": "in its own antiferromagnetic order"}, "values": {"magnetic order": "antiferromagnetic", "net spin moment": 0.0, "spin moment of Os": 1.36}, "volume_above_measured_percent": -4.3, "vCPU_hours": 3.8, "longest_run": "Our DFT code, HSE06+D3 relaxation (22 atoms, 3×3×3 k-mesh, spin-polarised, 5 steps): 3.2 min on 16 vCPUs (Intel Xeon)"}, {"method": "HSEsol", "program": "our DFT code", "qualified_as": {"net spin moment": "in its own antiferromagnetic order"}, "values": {"magnetic order": "antiferromagnetic", "net spin moment": 0.0, "spin moment of Os": 1.35}, "volume_above_measured_percent": -3.5, "vCPU_hours": 6.2, "longest_run": "Our DFT code, HSEsol relaxation (22 atoms, 3×3×3 k-mesh, spin-polarised, 6 steps): 8.3 min on 16 vCPUs (Intel Xeon)"}, {"method": "PBE0", "program": "our DFT code", "qualified_as": {"net spin moment": "in its own antiferromagnetic order"}, "values": {"magnetic order": "antiferromagnetic", "net spin moment": 0.0, "spin moment of Os": 1.4}, "volume_above_measured_percent": -0.6, "vCPU_hours": 3.5, "longest_run": "Our DFT code, PBE0 single point (22 atoms, 3×3×3 k-mesh, spin-polarised): 2.2 min on 16 vCPUs (Intel Xeon)"}, {"method": "r²SCAN0", "program": "our DFT code", "qualified_as": {"net spin moment": "in its own antiferromagnetic order"}, "values": {"magnetic order": "antiferromagnetic", "net spin moment": 0.0, "spin moment of Os": 1.42}, "volume_above_measured_percent": -2.0, "vCPU_hours": 3.9, "longest_run": "Our DFT code, r²SCAN0 relaxation (22 atoms, 3×3×3 k-mesh, spin-polarised, 5 steps): 3.2 min on 16 vCPUs (Intel Xeon)"}, {"method": "r²SCANh", "program": "our DFT code", "qualified_as": {"net spin moment": "in its own antiferromagnetic order"}, "values": {"magnetic order": "antiferromagnetic", "net spin moment": 0.0, "spin moment of Os": 1.36}, "volume_above_measured_percent": -1.4, "vCPU_hours": 3.1, "longest_run": "Our DFT code, r²SCANh relaxation (22 atoms, 3×3×3 k-mesh, spin-polarised, 5 steps): 2.4 min on 16 vCPUs (Intel Xeon)"}]}, "without_a_value": [{"methods": ["revTPSS in VASP"], "why": "Our set-up doesn't run it."}, {"methods": ["OFR2 in VASP"], "why": "Our set-up doesn't run it."}]}